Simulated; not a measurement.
{"formula": "Ra5SrO6", "space_group": "C2/m", "property": "refractive index and optical absorption", "method": {"name": "r²SCAN by independent particles, moved to HSE06's gap, without excitons, local fields, phonons or spin–orbit coupling", "program": "dft", "known_error": "In our tests on 54 crystals with direct gaps over 1.2 eV, it missed the refractive index measured below the gap by 3% on average, while Abbe numbers were about a quarter too high, and absorption near the edge was often only half the measured."}, "notes": ["The onsets share the error of HSE06's gap. In our tests on 150 semiconductors to which it gave 1 to 4 eV, HSE06 missed the measured gap by 0.3 eV on average, and was up to about 1 eV too narrow in ionic ones.", "Coordinates of k are in the reciprocal axes of the conventional cell.", "The remaining notes are on the crystal's structure and ground state.", "Nearly all the compounds of Ra from which the hull is built are copies of like elements' compounds, so a missing competing phase is likelier than usual.", "The gap in r²SCAN is typically 20 to 30% too narrow, by our tests.", "With spin–orbit coupling a gap in r²SCAN is usually too narrow, so it needn't be nearer the real one than the gap without."], "caution": "Some of these results are doubtful; see the notes after them.", "values": {"refractive_index_at_long_wavelengths": 1.94, "electronic_permittivity": 3.76, "refractive_index_at_589_nm": 1.99, "birefringence_at_long_wavelengths": 0.001, "birefringence_at_589_nm": 0.001, "abbe_number": 28, "onset_of_direct_absorption_at_1_per_μm_eV": 3.62, "onset_above_band_gap_eV": 0.37, "onset_of_direct_absorption_at_10_per_μm_eV": 4.67, "direct_absorption_at_589_nm_per_μm": 0, "efficiency_of_an_ideal_solar_cell_0.5_μm_thick_by_direct_absorption_percent": 0.8}, "structure": {"cell": {"a": 6.911, "b": 11.975, "c": 6.886, "beta": 109.44}, "sites": [["Ra", "2a", 0, 0, 0], ["Ra", "4g", 0, 0.3364, 0], ["Ra", "4h", 0, 0.1675, 0.5], ["Sr", "2d", 0, 0.5, 0.5], ["O", "4i", 0.2665, 0, 0.7447], ["O", "8j", 0.2362, 0.3434, 0.7397]], "relaxed_in": "r²SCAN", "starting_structure": "a guess, made by putting other elements into another crystal's structure, with its cell estimated from like compounds, by learned potentials and a fit to DFT's volumes"}, "ground_state": {"method": "r²SCAN", "program": "dft", "energy_above_hull_meV_per_atom": 24, "magnetic_order": "none"}, "notes_on_the_results": {"notes": ["Every transition is moved up by 0.89 eV, which makes the least direct gap 3.25 eV, as in HSE06. That is also its band gap.", "The transition across r²SCAN's least direct gap, at the zone-boundary point k = (0, 1, 0), is forbidden or nearly so: its Kane energy 2|p|²/m is under 0.01 eV. No transition at that point up to 3.0 eV higher has a mean Kane energy of 1 eV.", "Direct absorption that is under 1 per μm, but can still matter in a thick piece, begins at the least direct gap of 3.25 eV.", "Some polarisation reaches 1 per μm at 3.55 eV, and at 3.66 eV all of them do, a spread of 0.11 eV. The first polarisation lies at 54° from a and the last at 29° from c, 84° apart.", "Up to 10 eV, the mean ε₂, smoothed by 0.1 eV, has peaks of 4.0 at 7.7 eV and 4.0 at 9.4 eV.", "Spin–orbit coupling, which is left out, narrows the least direct gap by 0.14 eV, and may move the onsets by as much."]}, "run_times": {"this_property": ["HSE06 single point with band energies (12 atoms, 36 k-points, bands at 3 k-points): 19 s on 32 vCPUs (Intel Xeon).", "r²SCAN single point with independent-particle optics, 2 runs (12 atoms, 4×4×4 k-mesh): 57 s (1 k-point for the optics, 51 empty bands) and 37 min (81 empty bands, k·p interpolation between the k-points) on 4 vCPUs (Intel Xeon).", "Together these used 2.7 vCPU-hours."]}}